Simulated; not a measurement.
{"formula": "BaAu2As2", "space_group": "C2/m", "property": "plasma frequency and Fermi velocity", "method": {"name": "r²SCAN", "program": "The DFT code and BoltzTraP2 26.3.1", "known_error": "In our tests on 28 metals, its plasma frequencies missed the measured ones by 13% in the median and were mostly too high, most of all in the magnets Fe and FeSn, at 1.7 and 2.6 times the measured."}, "notes": ["BoltzTraP2 interpolated the bands from 10061 irreducible k-points. The sums over the Fermi surface are at 300 K, without spin–orbit coupling. The plasma frequency is Drude's, unscreened. All electrons are taken to have one mean free path λ, which isn't calculated. Correlations that make electrons heavier are left out."], "caution": "Some of these results are doubtful; see the notes after them.", "structure": {"cell": {"a": 6.912, "b": 6.589, "c": 6.165, "beta": 123.57}, "sites": [["Ba", "2a", 0, 0, 0], ["Au", "4h", 0, 0.2155, 0.5], ["As", "4i", 0.4144, 0, 0.7514]], "relaxed_in": "r²SCAN", "starting_structure": "a calculated one from the Alexandria database"}, "values": {"plasma_frequency_eV": 2.0, "rms_fermi_velocity_1e5_m_per_s": 4.69, "resistivity_times_mean_free_path_1e-16_ohm_m2": 64.9, "lowest_plasma_frequency_eV": 1.46, "highest_plasma_frequency_eV": 2.71, "resistivity_times_mean_free_path_along_best_axis_1e-16_ohm_m2": 39.1, "resistivity_times_mean_free_path_along_worst_axis_1e-16_ohm_m2": 104}, "ground_state": {"method": "r²SCAN", "program": "dft", "energy_above_hull_meV_per_atom": 90, "magnetic_order": "none"}, "notes_on_the_results": {"notes": ["The plasma frequency is 2.71 eV at 13° from c, 1.57 at 13° from the normal to the bc plane and 1.46 along b, with a root mean square of 2.00. On their own k-mesh, these sums have 0.16 states per eV and atom at the Fermi level.", "The resistivity times λ is 39.1 × 10⁻¹⁶ Ω m² at 12° from c, 91.0 at 12° from the normal to the bc plane and 104 along b, with a harmonic mean of 64.9.", "These figures aren't quite converged: between the two densest k-meshes that were used, the lowest, the middle and the highest plasma frequency differ by 0.10, 0.01 and 0.06 eV, and their root mean square by 3%.", "The remaining notes are on the crystal's structure and ground state.", "Another structure of this formula, one built by analogy in space group P2_1/m, lies 36 meV per atom below the crystal."]}, "run_times": {"this_property": ["r²SCAN single point with band energies (5 atoms, 384 k-points, bands at 172 k-points): 26 s on 4 vCPUs (Intel Xeon).", "r²SCAN single point with band energies, 13 runs (5 atoms, 384 k-points): from 10 s (bands at 1,272 k-points) to 36 s (bands at 320 k-points) on 16 vCPUs, summing to 4.5 min.", "BoltzTraP2, band interpolation and Boltzmann transport, 3 runs (5 atoms, 3 bands): from 3 s (172 irreducible k-points) to 8 s (1,272 irreducible k-points) on 4 vCPUs (AMD EPYC), summing to 15 s.", "BoltzTraP2, band interpolation and Boltzmann transport, 2 runs (5 atoms, 3 bands): 30 s (3,792 irreducible k-points) and 4.0 min (10,061 irreducible k-points) on 32 vCPUs (AMD EPYC).", "Together these used 3.6 vCPU-hours."]}}